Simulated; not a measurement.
{"formula": "Zr2Cr4Si5", "space_group": "Ibam", "property": "magnetic moments under pressure", "method": {"name": "r²SCAN, from cells of slightly less and more volume with the shape and atoms relaxed, at 0 K", "program": "dft", "known_error": "In our tests of r²SCAN on three strongly magnetic metals, the net moment's fall with pressure was within 12% of the measured one in two of them, but three times too small in YFe₂, and in 29 crystals whose d ln m/d ln V was 1 or more, another meta-GGA found no magnetic order in half, and typically differed by a factor of two in the rest."}, "notes": ["r²SCAN can give V, Cr or Mn moments that are too large, or that the real metal lacks, and may then make it far too soft. In one test, on ten metals in which a third or more of the atoms were of those elements and had at least 1 μB, three bulk moduli were 24 to 43% below the measured ones, and the rest within 18%.", "The remaining notes are on the crystal's structure and ground state.", "r²SCAN puts the magnetic metals Cr, Fe and Co too low in energy beside many of their compounds, so one that has been made can seem unstable, most of all where that element is among its competing phases.", "r²SCAN can give a metal moments that are too large, or that the real one lacks, and can choose the wrong order."], "caution": "The crystal's structure or ground state is in some doubt; see the notes after the results.", "values": {"log_moment_slope_with_log_volume": 4.02, "hydrostatic_bulk_modulus_GPa": 124}, "structure": {"cell": {"a": 7.671, "b": 16.182, "c": 4.983}, "sites": [["Zr", "8j", 0.1226, 0.1416, 0], ["Cr", "8g", 0, 0.3098, 0.25], ["Cr", "8j", 0.2456, 0.4391, 0], ["Si", "4a", 0, 0, 0.25], ["Si", "8j", 0.0744, 0.5633, 0], ["Si", "8j", 0.2062, 0.7882, 0]], "relaxed_in": "r²SCAN", "starting_structure": "a measured one from the Crystallography Open Database"}, "ground_state": {"method": "r²SCAN", "program": "dft", "energy_above_hull_meV_per_atom": 18, "magnetic_order": "antiferromagnetic"}, "notes_on_the_results": {"notes": ["With 2% less and more volume (steps of 0.02 in ln V), and the shape and atoms relaxed, in the same magnetic order, the pressure changes by +2.62 and −2.33 GPa, which is a bulk modulus of 124 GPa. Each 1% of volume changes a by 0.32%, b by 0.28% and c by 0.40%.", "The integral of the spin density's size, which is 0.83 μB per atom, changes by −8.27% when squeezed and by +7.82% when stretched, so d ln m/d ln V is 4.02.", "The remaining notes are on the crystal's structure and ground state.", "In its magnetic order, a distortion shifts atoms by up to 0.03 Å, which is averaged out in the structure that is given."]}, "run_times": {"this_property": ["r²SCAN relaxation in a fixed cell, 7 runs (22 atoms, 320 k-points, spin-polarised): from 2.8 min (3 steps) to 5.2 min (5 steps) on 16 vCPUs (AMD EPYC), summing to 27 min."]}}